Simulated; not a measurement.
{"formula": "BaCuB2O5", "space_group": "C2", "property": "relaxed structure and ground state", "method": {"name": "B3LYP", "program": "dft", "in_general": "The crystal is relaxed with density functional theory in a plane-wave PAW code, using B3LYP, a hybrid functional that was fitted to molecules, with a fifth of exact exchange, with spin. DFT starts from a learned potential's guess (PET-MAD or PET-OMat) where that lies near the starting structure, and from the starting structure too where the guess goes far. A few collinear magnetic orders are tried wherever a moment survives, and the relaxation keeps the starting symmetry unless such an order lowers it. All this is at 0 K, for perfectly ordered crystals, without zero-point energy, spin–orbit coupling, a Hubbard U or long-range dispersion forces. Here r²SCAN relaxes each crystal first and searches its magnetic orders. B3LYP then relaxes it again on a coarser k-mesh, and its energy is corrected to the usual mesh by the change that r²SCAN shows between the two. In HSE06, where we tested it, that leaves an error of about 2 meV per atom in an insulator, and up to 20 in a metal. Where both functionals give a crystal no moments and a gap of over 0.15 eV, and r²SCAN shows that the coarser mesh displaces its structure, that is corrected in the same way."}, "structure": {"cell": {"a": 6.513, "b": 9.264, "c": 4.128, "beta": 96.38}, "sites": [["Ba", "2a", 0, 0, 0], ["Cu", "2b", 0, 0.5876, 0.5], ["B", "4c", 0.1794, 0.304, 0.4076], ["O", "2b", 0, 0.2364, 0.5], ["O", "4c", 0.1889, 0.7227, 0.7455], ["O", "4c", 0.2165, 0.4465, 0.469]], "relaxed_in": "B3LYP", "starting_structure": "a measured one from the Crystallography Open Database", "before_relaxation": {"space_group": "C2", "cell": {"a": 6.485, "b": 9.165, "c": 3.971, "beta": 96.14}, "sites": [["Ba", "2a", 0, 0, 0], ["Cu", "2b", 0, 0.5898, 0.5], ["B", "4c", 0.1792, 0.3087, 0.4], ["O", "2b", 0, 0.238, 0.5], ["O", "4c", 0.1868, 0.7279, 0.757], ["O", "4c", 0.2137, 0.4529, 0.465]]}}, "values": {"volume_Å3_per_atom": 13.75, "density_g_per_cm3": 4.06, "formation_energy_eV_per_atom": -2.483, "band_gap_eV": 3.73, "least_direct_gap_eV": 4.12, "magnetic_order": "ferromagnetic", "net_spin_moment_μB_per_formula_unit": 1.0, "largest_atomic_spin_moment_μB": 0.72}, "measured": ["Measured at an unlisted temperature: a = 6.485 Å, b = 9.165 Å, c = 3.971 Å and β = 96.14° (Smith and Keszler, Journal of Solid State Chemistry, 1997; COD 1510883). The relaxed volume is 5.5% larger. In the measured cell, the relaxed fractional coordinates put every atom within 0.05 Å of its measured place."], "notes_on_the_results": {"notes": ["Relaxed BaCuB₂O₅: space group C2, 9 atoms in the primitive cell, 13.75 Å³ per atom, 4.06 g/cm³", "Neighbours: Ba has 10 O at 2.75 to 3.08 Å. Cu has 4 O (2 at 1.94 and 2 at 1.96 Å) [CuO₄, with angles of 93, 95, 100 and 145°]. B has 3 O (1 at 1.35, 1 at 1.36 and 1 at 1.42 Å). O1 has 2 B at 1.42 Å (127° apart) and 2 Ba at 3.01 Å. O2 has 1 B at 1.35 Å, 1 Cu at 1.96 Å (B–O–Cu 121°) and 2 Ba at 3.00 and 3.08 Å. O3 has 1 B at 1.36 Å, 1 Cu at 1.94 Å (B–O–Cu 123°) and 2 Ba at 2.75 and 2.86 Å. The shortest Ba–B distance is 3.36 Å and Ba–Cu 3.75 Å.", "Formation energy: −2.483 eV per atom, from bcc Ba (space group Im-3m), fcc Cu (space group Fm-3m), α-rhombohedral B (space group R-3m) and O₂ molecules.", "Magnetism: undecided, since B3LYP can't rank its best parallel and opposed orders. The results here are for the one that is ferromagnetic, with a net moment of 1.00 μB per formula unit (μ₀M = 0.094 T). The moments within atomic spheres, whose radii are about 0.4 of each atom's shortest bond and so grow with it, are Cu 0.72, O2 0.04, O3 0.06 μB. r²SCAN searched the magnetic orders from nine collinear starts, and its best with opposed spins was then relaxed in B3LYP too. In B3LYP that lies within 0.1 meV per Cu of parallel spins, which is too little to rank them. In r²SCAN itself, the best order with opposed spins lies 0.3 meV per Cu below parallel spins.", "r²SCAN had relaxed the crystal to 13.16 Å³ per atom.", "Band gap (B3LYP): 3.73 eV, from the top of the valence bands at the zone-boundary point k = (0, 1, 0) in the majority spin to the bottom of the conduction bands at a point near k = (0.27, 0, 0.08) in the other. The least direct gap within one spin is 4.12 eV, at Γ. On this structure r²SCAN's gap is 1.55 eV, and its least direct gap within one spin is 1.88 eV. Here k is in the reciprocal axes of the conventional cell."]}, "run_times": {"this_calculation": ["r²SCAN single point, 11 runs: from 6 s (9 atoms, 54 k-points, light settings) to 49 s (18 atoms, 32 k-points, spin-polarised, light settings) on 4 vCPUs (Intel Xeon), summing to 4.7 min.", "r²SCAN single point, 7 runs (spin-polarised): from 11 s (36 atoms, 16 k-points, light settings) to 23 s (9 atoms, 324 k-points) on 16 vCPUs, summing to 1.9 min.", "r²SCAN relaxation (9 atoms, 80 k-points, spin-polarised, 6 steps): 19 s on 16 vCPUs (AMD EPYC).", "B3LYP single point, 4 runs (spin-polarised): from 55 s (9 atoms, 48 k-points) to 3.6 min (18 atoms, 24 k-points) on 16 vCPUs, summing to 8.2 min.", "PBEsol+U single point, 4 runs (spin-polarised): from 9 s (9 atoms, 24 k-points) to 12 s (18 atoms, 12 k-points) on 4 vCPUs (Intel Xeon), summing to 41 s.", "PBEsol+U search for the lowest filling of the orbitals, 2 runs (spin-polarised, light settings): 7 s (9 atoms, 24 k-points) and 10 s (18 atoms, 12 k-points) on 4 vCPUs (Intel Xeon).", "B3LYP relaxation, 2 runs (spin-polarised, 8 steps): 6.3 min (9 atoms, 48 k-points) and 12 min (18 atoms, 24 k-points) on 16 vCPUs (AMD EPYC).", "r²SCAN single point with band energies, 3 runs (9 atoms, 324 k-points, spin-polarised): from 15 s (bands at 20 k-points) to 45 s (bands at 147 k-points) on 16 vCPUs, summing to 75 s.", "B3LYP single point with band energies (9 atoms, 75 k-points, bands at 2 k-points, spin-polarised): 53 s on 16 vCPUs (AMD EPYC).", "Together these used 8.7 vCPU-hours."]}}